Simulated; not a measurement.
{"formula": "Ta3N5", "space_group": "Cmcm", "property": "the gap in a hybrid made for molecules, with unscreened exchange at long range", "method": {"name": "a long-range corrected hybrid, starting from the crystal as relaxed in r²SCAN", "program": "dft", "settings": {"hybrid": "CAM-B3LYP"}, "run_in": "CAM-B3LYP", "as_run": ["The DFT code calculated the crystal as relaxed in r²SCAN, with no atom moved, in CAM-B3LYP, which has 19% exact exchange at short range and 65% at long range, with parameters fitted to molecules."], "in_general": "CAM-B3LYP (Yanai et al., 2004) and LC-ωPBE (Vydrov and Scuseria, 2006) lack a crystal's screening. Spin–orbit coupling and zero-point motion are left out. Allowing for those, in our tests CAM-B3LYP's gaps were 1 to 3 eV too wide in semiconductors and main-group oxides, and LC-ωPBE's 4 to 5, reaching 5 and 7 with partly filled d shells. CAM-B3LYP was within about 1 eV in alkali halides and alkaline-earth fluorides. The DFT code gives the levels and the moments. Our own scripts find the band edges, taking levels between the k-mesh's points from a like hybrid of shorter range."}, "notes": ["The DFT code calculated the crystal as relaxed in r²SCAN, with no atom moved, in CAM-B3LYP, which has 19% exact exchange at short range and 65% at long range, with parameters fitted to molecules."], "structure": {"cell": {"a": 3.873, "b": 10.261, "c": 10.296}, "sites": [["Ta", "4c", 0, 0.1968, 0.25], ["Ta", "8f", 0, 0.1333, 0.56], ["N", "4c", 0, 0.763, 0.25], ["N", "8f", 0, 0.047, 0.1188], ["N", "8f", 0, 0.3079, 0.0741]], "relaxed_in": "r²SCAN", "starting_structure": "a measured one from the Crystallography Open Database"}, "values": {"band_gap_by_CAM-B3LYP_in_eV": 5.06}, "notes_on_the_results": {"notes": ["Band gap (CAM-B3LYP): 5.06 eV, indirect, from Γ to the zone-boundary point k = (0, 1, 0). The least direct gap is 5.21 eV, at a point near k = (0, 0.5, 0). r²SCAN's own gap is 1.60 eV, from a point near k = (0.29, 0, 0) to the zone-boundary point k = (0, 1, 0), and its least direct gap is 1.84 eV. Here k is in the reciprocal axes of the conventional cell."]}, "run_times": {"this_calculation": ["CAM-B3LYP single point (16 atoms, 81 k-points): 31 s on 16 vCPUs (AMD EPYC).", "The DFT code, double-range-separated hybrid single point with band energies (16 atoms, 81 k-points, bands at 10 k-points): 3.2 min on 16 vCPUs (AMD EPYC).", "Together these used 60 vCPU-minutes."]}}